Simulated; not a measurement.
{"formula": "TaWIr6", "space_group": "P4/mmm", "property": "Mössbauer parameters", "of": {"nucleus": "193Ir"}, "method": {"name": "r²SCAN", "program": "dft", "known_error": "These runs use's own PAW data, which differ from the ground state's."}, "notes": ["Spin–orbit coupling is left out, which can move the gradients at and beside Ta, W and Ir. In our tests it moved some heavy elements' by next to nothing, and Bi's in Bi₂Se₃ by over half."], "caution": "Some of these results are doubtful; see the notes after them.", "structure": {"cell": {"a": 5.495, "c": 3.883}, "sites": [["Ta", "1a", 0, 0, 0], ["W", "1c", 0.5, 0.5, 0], ["Ir", "2f", 0, 0.5, 0], ["Ir", "4k", 0.2536, 0.2536, 0.5]], "relaxed_in": "r²SCAN", "starting_structure": "a calculated one from the Alexandria database"}, "values": {"sites": {"Ir1": {"isomer_shift_mm_per_s": 0.39, "quadrupole_splitting_mm_per_s": 0.18, "Vzz_1e21_V_per_m2": 1.09, "asymmetry": 0.74, "Vzz_axis": "at right angles to c (towards a neighbouring Ta)"}, "Ir2": {"isomer_shift_mm_per_s": 0.4, "quadrupole_splitting_mm_per_s": -0.04, "Vzz_1e21_V_per_m2": -0.25, "asymmetry": 0.7, "Vzz_axis": "at right angles to c"}}, "mean_isomer_shift_mm_per_s": 0.4}, "ground_state": {"method": "r²SCAN", "program": "dft", "energy_above_hull_meV_per_atom": 31, "magnetic_order": "none"}, "notes_on_the_results": {"notes": ["The parameters are for atoms at rest. Velocities are for the γ ray of 73 keV. The splitting has the sign of eQVzz, for the ground level's tabulated quadrupole moment Q of +751 mb (Stone, IAEA, INDC(NDS)-0833, 2021). A site's number counts its element's sites in the structure's order.", "At Ir1, a coarser mesh of k-points changes the quadrupole splitting by 0.02 mm/s.", "At Ir2, a coarser mesh of k-points changes the quadrupole splitting by 0.01 mm/s.", "By Löwdin's projections in the DFT code, Ir1's d orbitals hold 7.90 electrons, and dxy + dx²−y² − (dxz + dyz)/2 − dz² is −0.04, with z along the axis of Vzz; Ir2's d orbitals hold 7.90 electrons, and dxy + dx²−y² − (dxz + dyz)/2 − dz² is −0.01, with z along the axis of Vzz. These counts move charge from anions to cations, so they compare only between sites with like neighbours, and to about 0.03 electron. A positive imbalance makes Vzz more positive, but uneven p orbitals, which aren't counted, often outweigh it.", "The isomer shift is against Ir metal, from the density at the nucleus by a straight line that is fitted to the measured shifts of 7 sites. So few sites make the known error itself unsure, and five of them are complex ions, which we calculated in salts of our own choice.", "The remaining notes are on the crystal's structure and ground state.", "The crystal lies 31 meV per atom above another structure of this formula, one from OQMD in space group P-6m2."]}, "run_times": {"this_property": ["r²SCAN single point with electric field gradients (8 atoms, 3,328 k-points): 2.9 min on 4 vCPUs (Intel Xeon).", "r²SCAN single point with electric field gradients on a coarser k-mesh as a check (8 atoms, 1,568 k-points): 2.1 min on 4 vCPUs (Intel Xeon).", "r²SCAN single point (8 atoms, 784 k-points): 32 s on 4 vCPUs (Intel Xeon).", "Together these used 22 vCPU-minutes."]}}